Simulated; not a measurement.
{"formula": "Hf2N2S", "space_group": "Immm", "property": "point defect", "of": {"defect": "Mn on Hf's site"}, "method": {"name": "r²SCAN supercell at one k-point, searched from several starting structures in PBEsol, relaxed in VASP, given its energies by single points in our DFT code, corrected for its size, and set against HSE06's band edges", "program": "VASP 6.6.1 for the supercells' structures, with our DFT code for their energies, our DFT code for the band edges and the permittivity, and pydefect 0.10.1 for the correction", "known_error": "Twenty-nine levels of Ti to Cu, nearly all in tetrahedral semiconductors, were 0.2 eV from measured ones on average, but both in gaps of over 3.5 eV were 0.8 too high; formation energies were 0.5 eV off for Schottky and Frenkel pairs, nearly all in halides, and a like calculation of neutral oxygen vacancies was 0.8 eV off. All those tests but the oxygen vacancies' had VASP's energies for the supercells, and not our DFT code's. The cells weren't relaxed again in our DFT code, which would usually change the energies only slightly. A capture's relaxation and emission peak are more sensitive to that."}, "notes": ["Charges from +3 to −3 were calculated, in a supercell of 60 atoms whose images lie 10.7 Å apart. There, at one mean-value k-point, away from Γ, VASP relaxed 42 defect structures with PBEsol, and then, with r²SCAN, the best at each charge that the defect held. A relaxation stops, often at its first step in the second functional, once it is predicted to gain under 4 meV more in the first or 8 meV in the second, and that gain is counted. One that runs out of steps may have up to 50 meV left. The size correction (after Kumagai and Oba) uses a static permittivity of 11 to 45 by axis.", "The remaining notes are on the crystal's structure and ground state.", "A real form can lie above another if it is made at high pressure or temperature. DFT can also misrank two forms, as r²SCAN puts rutile above anatase, and hcp Co above bcc.", "The gap in r²SCAN is typically 20 to 30% too narrow, by our tests."], "caution": "Some of these results are doubtful; see the notes after them.", "structure": {"cell": {"a": 3.504, "b": 4.13, "c": 11.454}, "sites": [["Hf", "4i", 0, 0, 0.174], ["N", "4j", 0.5, 0, 0.2786], ["S", "2b", 0, 0.5, 0.5]], "relaxed_in": "r²SCAN", "starting_structure": "a calculated one from the Materials Project"}, "values": {"host_band_gap_eV": 3.2, "stable_charges": [0, -1, -2], "further_charges_may_be_stable": true, "transition_levels": [{"charges": "0/-1", "above_valence_band_eV": 0.65, "below_conduction_band_eV": 2.55}, {"charges": "-1/-2", "above_valence_band_eV": 2.02, "below_conduction_band_eV": 1.18}], "formation_energy_with_fermi_level_at_valence_band_top_eV": {"0": 2.4, "-1": 3.05, "-2": 5.07, "-3": 9.02}, "formation_energy_with_fermi_level_in_mid_gap_eV": 1.44, "growth_for_these_energies": {"favours_the_defect": "most", "chemical_potentials_from_elements_at_0_K_eV": {"Mn": -0.54, "Hf": -3.0}, "in_equilibrium_with": ["N₂ gas at 1000 K and 1 bar", "solid Hf₃N₄ from the Materials Project", "solid MnS from the Materials Project"]}, "unpaired_electrons": {"0": 3, "-1": 4, "-2": 5}, "capture_of_a_carrier": {"charge_before": -2, "captures": "hole", "zero_phonon_line_eV": 2.02, "relaxation_energy_eV": null, "mean_phonon_energy_meV": null, "huang_rhys_factor": null, "classical_barrier_to_nonradiative_capture_eV": null, "emission_peak_if_radiative_eV": null, "emission_width_at_300_K_eV": null}}, "ground_state": {"method": "r²SCAN", "program": "our DFT code", "energy_above_hull_meV_per_atom": 44, "magnetic_order": "none"}, "notes_on_the_results": {"notes": ["Aligned by the mean electrostatic potential, HSE06's valence-band top lies 0.43 eV below r²SCAN's, and its conduction-band bottom 0.27 eV above r²SCAN's, whose gap is 2.51 eV with the supercell's settings. These values leave out spin–orbit coupling, which hardly changes the ground state's gap. Unless it is said below, a deep level stays put while those edges move, so its depth changes by that edge's shift.", "The formation energies and levels are from single points in our DFT code with r²SCAN, at the same k-point, on the structures that VASP relaxed: the perfect cell's and the defect's at charges of +3, 0, −1, −2 and −3. The elements' energies are our DFT code's too, as the chemical potentials are. The structures, the spins, the orbitals that decide which states count and the relaxation that follows a capture are VASP's. So are r²SCAN's own gap and band edges above. Any other structure's energy is VASP's, plus the two codes' difference at the nearest of those charges.", "No positive state was found to be stable in the gap (though the crossing (+3/0) lies only 0.43 eV inside the valence band).", "At a charge of 0, with three unpaired electrons and 91% of the atoms' spin on one Mn, it has 4 N at 1.93 to 2.04 Å and 2 S at 2.74 to 2.78 Å, where Hf had 4 N at 2.13 Å and 2 S at 2.65 Å. At a charge of −1, with four unpaired electrons and 94% of the atoms' spin on one Mn, it has 4 N at 1.98 to 2.01 Å, where Hf had 4 N at 2.13 Å and 2 S at 2.65 Å (of which 2 S are now 3.04 Å away), and lies 0.4 Å off the site. At a charge of −2, with five unpaired electrons and 93% of the atoms' spin on one Mn, it has 4 N at 2.16 to 2.20 Å and 2 S at 2.77 Å, where Hf had 4 N at 2.13 Å and 2 S at 2.65 Å.", "At a charge of −2 the defect can capture a hole from the valence-band top, which frees 2.02 eV. The energy that the atoms then give to phonons is too sensitive to the small forces that were left on the initial structure, so it isn't given, and nor is what follows from it. Any error in HSE06's gap passes into these energies. Transitions within Mn's own d or f shells weren't calculated.", "Where Mn has a partly filled d or f shell, its levels are less sure, since r²SCAN misplaces such a shell. At a charge of +3 a state with two unpaired electrons lay lowest in PBEsol, but had some of its charge in a band. So the one that was kept, with no unpaired electrons, may be an excited state, and that charge more stable than it seems.", "With the Fermi level at the valence-band top, the formation energy is 3.68 eV at a charge of +3. By these runs that charge is never stable, and in a larger cell the defect may not keep it.", "N₂ is taken as no richer than at 1000 K and 1 bar, and all else is at 0 K. With the Fermi level less than 0.67 eV below the conduction-band bottom its energy is below zero, so it would form until it had pushed the Fermi level back.", "Only the nearest neighbours are listed, so longer bonds may be left out. HSE06 often makes so wide a gap too narrow, by a few tenths of an eV or, in the widest, by over 2 eV, so levels may lie further from one edge or both than is given, and one just inside the true gap may be missed. The edges' error also passes into the formation energies of charged states, and of those with a shallow or localised carrier.", "The remaining notes are on the crystal's structure and ground state.", "The crystal lies 44 meV per atom above another structure of this formula, one built by analogy with a form of Zr₂N₂S, in space group P6_3/mmc."]}, "run_times": {"this_property": ["Our DFT code, r²SCAN single point (5 atoms, 144 k-points): 6 s on 4 vCPUs (AMD EPYC).", "Our DFT code, HSE06 single point with band energies (5 atoms, 144 k-points, bands at 3 k-points): 44 s on 16 vCPUs (AMD EPYC).", "Our DFT code, r²SCAN single point with band energies (5 atoms, 243 k-points, bands at 4 k-points): 6 s on 4 vCPUs (AMD EPYC).", "Our DFT code, r²SCAN DFPT Γ-point phonons, permittivity and Born charges with their ground state (5 atoms, 200 k-points, further k-points of its own for the field's response): 25 s on 16 vCPUs (AMD EPYC).", "pydefect, finite-size charge corrections, 46 runs: 2 to 9 s each on 4 vCPUs, summing to 3.3 min.", "Our DFT code, r²SCAN single point, 6 runs (60 atoms, 1 k-point): from 32 s to 2.6 min (spin-polarised, charged cell) on 4 vCPUs (Intel Xeon), summing to 11 min.", "Its runs, timed or not, include those on the perfect crystal, and any on an element, but not those behind its hull of competing phases."]}}